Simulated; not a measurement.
{"formula": "Tl2Mo9S11", "space_group": "R-3", "property": "Bader charges", "method": {"name": "r²SCAN, with Bader's analysis of the density", "program": "our DFT code", "known_error": "In our tests on over 100 crystals, our DFT code's and VASP's mean charges of an element differed by 0.01 e in the median, and by about 0.3 e at most, in perchlorates, where our DFT code's match a calculation with all the electrons."}, "notes": ["Sites are numbered by element in the order of the structure's list, and are given only where an element's atoms differ by 0.05 e or more.", "A Bader charge is not an oxidation state: in a salt it's usually smaller, and in an alloy it also counts how the atoms share the space.", "Our own script averages the atoms' charges, and gives any maximum of the density on a bond between two like atoms of a non-metal or metalloid to those atoms.", "Electrons between the atoms, as in an electride, count as an atom's unless the density has a maximum there.", "The values leave out spin–orbit coupling."], "caution": "The crystal's structure or ground state is in some doubt; see the notes after the results.", "values": {"mean_charges_e": {"Tl": 0.69, "Mo": 0.96, "S": -0.91}, "charges_of_unlike_sites_e": {"Mo1": 0.81, "Mo2": 1.02, "Mo3": 1.06, "S1": -0.81, "S2": -0.8, "S3": -0.91, "S4": -0.95, "S5": -0.96}, "mean_basin_volumes_Å3": {"Tl": 30.6, "Mo": 13.5, "S": 24.5}}, "structure": {"cell": {"a": 9.408, "c": 35.406}, "sites": [["Tl", "6c", 0, 0, 0.1673], ["Tl", "6c", 0, 0, 0.2697], ["Mo", "18f", 0.0095, 0.8414, 0.4693], ["Mo", "18f", 0.0128, 0.8462, 0.5949], ["Mo", "18f", 0.0117, 0.8423, 0.032], ["S", "6c", 0, 0, 0.0844], ["S", "6c", 0, 0, 0.3527], ["S", "18f", 0.019, 0.6401, 0.6399], ["S", "18f", 0.0189, 0.6421, 0.0777], ["S", "18f", 0.0203, 0.6492, 0.199]], "relaxed_in": "r²SCAN", "starting_structure": "a measured one from the Crystallography Open Database"}, "ground_state": {"method": "r²SCAN", "program": "our DFT code", "energy_above_hull_meV_per_atom": 8, "magnetic_order": "ferromagnetic", "kind_of_order_is_decided_in_this_method": false}, "notes_on_the_results": {"notes": ["The remaining notes are on the crystal's structure and ground state.", "The magnetic order is undecided, since the lowest states are too close to rank with confidence. DFT often gives a metal weak moments that the real one lacks, so this one's may not be real.", "The ground state's Fermi level lies about 0.4 eV below a gap of about 1.0 eV, with 6 holes between them for every 44 atoms."]}, "run_times": {"this_property": ["Our DFT code, r²SCAN single point with Bader charges (44 atoms, 128 k-points, spin-polarised): 4.1 min on 16 vCPUs (Intel Xeon)."]}}